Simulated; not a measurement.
{"formula": "CsTmZnSe3", "space_group": "Cmcm", "property": "point defect", "of": {"defect": "Cs vacancy"}, "method": {"name": "HSE06 supercell at one k-point, with the atoms held where r²SCAN+rVV10 left them after a search in PBEsol, and corrected for its size", "program": "VASP 6.6.1, with our DFT code for the band gap and the permittivities, and pydefect 0.10.1 for the correction", "known_error": "This sort of defect wasn't checked systematically, but donors' levels deeper than 0.1 eV were 0.3 eV from measured ones on average, and anion vacancies' 0.5 eV; it binds localised holes less deeply than our study in r²SCAN, by up to 2 eV in the widest gaps."}, "notes": ["Charges from +1 to −1 were calculated, in a supercell of 48 atoms whose images lie 10.0 Å apart. There, at one mean-value k-point, away from Γ, VASP relaxed five defect structures with PBEsol, and then, with r²SCAN+rVV10, the best at each charge that the defect held. A relaxation stops, often at its first step in the second functional, once it is predicted to gain under 4 meV more in the first or 8 meV in the second, and that gain is counted. One that runs out of steps may have up to 50 meV left. The size correction (after Kumagai and Oba) uses a static permittivity of 6.7 to 12.2 by axis.", "The remaining notes are on the crystal's structure and ground state.", "Tm is calculated as trivalent, with its 4f electrons held in the core, so their moment and levels are left out. Its PAW file is pslibrary's, regenerated with an added f projector that was set by agreement with VASP.", "Tm's empty 4f level may really lie below the conduction band, and narrow the gap.", "The gap in r²SCAN+rVV10 is usually too narrow, unless a real 4f level lies inside it."], "caution": "Some of these results are doubtful; see the notes after them.", "structure": {"cell": {"a": 4.08, "b": 15.806, "c": 10.761}, "sites": [["Cs", "4c", 0, 0.2583, 0.25], ["Tm", "4a", 0, 0, 0], ["Zn", "4c", 0, 0.5407, 0.25], ["Se", "4c", 0, 0.946, 0.25], ["Se", "8f", 0, 0.3822, 0.5556]], "relaxed_in": "r²SCAN+rVV10", "starting_structure": "a measured one from the Crystallography Open Database"}, "values": {"host_band_gap_eV": 3.07, "stable_charges": [0, -1], "further_charges_may_be_stable": true, "transition_levels": [{"charges": "0/-1", "above_valence_band_eV": 0.07, "below_conduction_band_eV": 2.99, "kind": "shallow acceptor"}]}, "ground_state": {"method": "r²SCAN+rVV10", "program": "our DFT code", "energy_above_hull_meV_per_atom": 0, "magnetic_order_without_4f_moments": "none"}, "notes_on_the_results": {"notes": ["VASP then ran HSE06 on two of the defect's structures and on the perfect cell, with the atoms held. Those are the states that were stable in r²SCAN or might become so, and the hybrid hasn't tested any other charge. The valence-band top is the perfect cell's highest level, moved by r²SCAN's step from its k-point to the true top, and the gap of 3.1 eV is HSE06's by our DFT code. The 4f electrons of Tm are held in the core, so any band edge, level or trapping that they would bring is left out.", "As the Fermi level rises through the gap, the defect's charge goes from 0 to −1. (0/−1) is shallow: no deeper state of its hole was found, and a hydrogen-like model with a calculated band mass of 0.53 free-electron masses binds it by roughly 0.073 eV. No positive state was found to be stable in the gap (but no starting structure put a second hole into the first one's distortion).", "Counting from the valence-band top, the study from r²SCAN+rVV10's energies, in the same gap, has (0/−1) at 0.17 eV. That study's energy at a charge of 0 isn't plain r²SCAN's, whose self-interaction tends to spread a carrier. The trapped hole's energy is taken from its orbital, as calculated in the same structure without that carrier.", "At a charge of −1, its 8 nearest Se (at first 3.60 to 3.83 Å away) move by under 0.05 Å on average, its 2 nearest Zn (at first 4.00 Å away) move by under 0.05 Å on average, and its 2 nearest Cs (at first 4.08 Å away) move about 0.25 Å inwards.", "At a charge of 0, HSE06 leaves a force of 1.2 eV/Å, net of any in the perfect cell, on an atom of a localised state that misses being stable by 0.17 eV, so that state might gain up to some tenths of an eV by relaxing.", "A shallow level's depth isn't the hybrid's own, since the model takes its mass and permittivity from the study in r²SCAN. HSE06 often makes so wide a gap too narrow, by a few tenths of an eV or, in the widest, by over 2 eV, so levels may lie further from one edge or both than is given, and one just inside the true gap may be missed."]}, "run_times": {"this_property": ["Our DFT code, r²SCAN single point, 2 runs (12 atoms): 14 s (48 k-points) and 20 s (120 k-points) on 4 vCPUs (Intel Xeon).", "Our DFT code, r²SCAN single point with band energies (12 atoms, 48 k-points, bands at 52 k-points): 13 s on 16 vCPUs (Intel Xeon).", "Our DFT code, r²SCAN single point with band energies, 2 runs (12 atoms): 13 s (48 k-points, bands at 8 k-points) and 27 s (81 k-points, bands at 4 k-points) on 4 vCPUs (Intel Xeon).", "Our DFT code, HSE06 single point with band energies (12 atoms, 48 k-points, bands at 1 k-point): 2.8 min on 16 vCPUs (Intel Xeon).", "Our DFT code, r²SCAN DFPT Γ-point phonons, permittivity and Born charges with their ground state (12 atoms, 81 k-points, 768-point k-mesh for the field's response in a reduced basis): 26 min on 16 vCPUs (Intel Xeon).", "pydefect, finite-size charge corrections, 11 runs: 2 to 4 s each on 4 vCPUs (AMD EPYC), summing to 31 s.", "Its runs, timed or not, include those on the perfect crystal, and the semilocal search for the defect's structures."]}}